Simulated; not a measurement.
{"formula": "BaMg2InGe", "space_group": "I4mm", "property": "plasma frequency and Fermi velocity", "method": {"name": "r²SCAN", "program": "The DFT code and BoltzTraP2 26.3.1", "known_error": "In our tests on 28 metals, its plasma frequencies missed the measured ones by 13% in the median and were mostly too high, most of all in the magnets Fe and FeSn, at 1.7 and 2.6 times the measured."}, "notes": ["BoltzTraP2 interpolated the bands from 153 irreducible k-points. The sums over the Fermi surface are at 300 K, without spin–orbit coupling. The plasma frequency is Drude's, unscreened. All electrons are taken to have one mean free path λ, which isn't calculated. Correlations that make electrons heavier are left out."], "values": {"plasma_frequency_eV": 3.7, "rms_fermi_velocity_1e5_m_per_s": 7.19, "resistivity_times_mean_free_path_1e-16_ohm_m2": 26.8, "lowest_plasma_frequency_eV": 2.31, "highest_plasma_frequency_eV": 4.22, "resistivity_times_mean_free_path_along_best_axis_1e-16_ohm_m2": 21.0, "resistivity_times_mean_free_path_along_worst_axis_1e-16_ohm_m2": 60.3}, "structure": {"cell": {"a": 4.722, "c": 12.177}, "sites": [["Ba", "2a", 0, 0, 0], ["Mg", "4b", 0, 0.5, 0.2376], ["In", "2a", 0, 0, 0.3828], ["Ge", "2a", 0, 0, 0.6103]], "relaxed_in": "r²SCAN", "starting_structure": "a calculated one from the Open Quantum Materials Database"}, "ground_state": {"method": "r²SCAN", "program": "dft", "energy_above_hull_meV_per_atom": 13, "magnetic_order": "none"}, "notes_on_the_results": {"notes": ["The plasma frequency is 4.22 eV in the ab plane and 2.31 along c, with a root mean square of 3.70. On their own k-mesh, these sums have 0.27 states per eV and atom at the Fermi level.", "The resistivity times λ is 21.0 × 10⁻¹⁶ Ω m² in the ab plane and 60.3 along c, with a harmonic mean of 26.8."]}, "run_times": {"this_property": ["r²SCAN single point with band energies, 2 runs (5 atoms, 400 k-points): 13 s (bands at 65 k-points) and 22 s (bands at 153 k-points) on 4 vCPUs (AMD EPYC).", "r²SCAN single point with band energies (5 atoms, 400 k-points, bands at 320 k-points): 11 s on 16 vCPUs (AMD EPYC).", "BoltzTraP2, band interpolation and Boltzmann transport, 2 runs (5 atoms, 3 bands): 5 s (65 irreducible k-points) and 5 s (153 irreducible k-points) on 4 vCPUs (AMD EPYC).", "Together these used 5.9 vCPU-minutes."]}}